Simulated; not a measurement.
{"formula": "IrPt2Zn3", "space_group": "Cmmm", "property": "Mössbauer parameters", "of": {"nucleus": "193Ir"}, "method": {"name": "r²SCAN", "program": "dft", "known_error": "In our tests its isomer shifts missed 7 measured ones by 0.12 mm/s on average, of a range of 2.5, but none was in an alloy."}, "notes": ["The parameters are for atoms at rest. They are calculated with harder PAW data than usual. Velocities are for the γ ray of 73 keV.", "The isomer shift is against Ir metal, from the density at the nucleus by a straight line that is fitted to the measured shifts of 7 sites. So few sites make the known error itself unsure, and five of them are complex ions, which we calculated in salts of our own choice. We have compared this nucleus's splitting with measurement in only one oxide, where they agreed.", "Spin–orbit coupling is left out, which can move the gradients at and beside Ir and Pt. In our tests it moved some heavy elements' by next to nothing, and Bi's in Bi₂Se₃ by over half."], "caution": "Some of these results are doubtful; see the notes after them.", "values": {"sites": {"Ir": {"isomer_shift_mm_per_s": -1.37, "quadrupole_splitting_mm_per_s": null}}}, "structure": {"cell": {"a": 4.28, "b": 12.84, "c": 6.055}, "sites": [["Ir", "4i", 0, 0.3339, 0], ["Pt", "2a", 0, 0, 0], ["Pt", "2d", 0, 0, 0.5], ["Pt", "4j", 0, 0.3348, 0.5], ["Zn", "4l", 0, 0.5, 0.2452], ["Zn", "8n", 0, 0.1681, 0.2453]], "relaxed_in": "r²SCAN", "starting_structure": "a calculated one from the Alexandria database"}, "ground_state": {"method": "r²SCAN", "program": "dft", "energy_above_hull_meV_per_atom": 13, "magnetic_order": "none"}, "notes_on_the_results": {"notes": ["At Ir the quadrupole splitting comes out as 0.38 mm/s in size. That isn't given as a value, since a coarser mesh of k-points changes it by 0.11 mm/s."]}, "run_times": {"this_property": ["r²SCAN single point with electric field gradients (12 atoms, 1,050 k-points, 800 eV cutoff): 46 s on 16 vCPUs (AMD EPYC).", "r²SCAN single point with electric field gradients (12 atoms, 540 k-points, 800 eV cutoff): 2.3 min on 4 vCPUs (Intel Xeon).", "Together these used 21 vCPU-minutes."]}}